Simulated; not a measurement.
{"formula": "MgZn2F6", "space_group": "P4_2/mnm", "property": "Seebeck coefficient against doping and temperature", "of": {"carriers": "electrons"}, "method": {"name": "Boltzmann equation at a constant relaxation time, on r²SCAN's bands with spin–orbit coupling", "program": "The DFT code and BoltzTraP2 26.3.1", "known_error": "In our only tests with gaps over 1 eV in r²SCAN, on three oxides and TiCoSb, whose gaps reach 2.2 eV, it fell short of all 14 measured coefficients, typically by a third. Our checks add no k-points between the lines that a note describes, so a value can occasionally be off by several times what they show, above all where many bands cross near an edge, as in a supercell."}, "notes": ["Each mass is that of one parabolic band with as many electrons and the same conductivity or Seebeck coefficient.", "The values without an axis are for grains of all orientations side by side.", "While one sign of carrier conducts, the coefficient depends on how the relaxation time changes with energy, and not on its length. The second set of values has scattering in proportion to the density of states, which in doped crystals missed measurements by more, nearly always falling short, and sometimes had the wrong sign.", "The highest power factor is sought among the dopings of 10¹⁷ to 10²¹ per cm³ that give the coefficient the carriers' own sign, and leave the Fermi level within 0.5 eV of the gap.", "Doping only moves the Fermi level in the static crystal's bands, which is crude at 10²¹ per cm³. Phonon drag and polarons are left out, and whether the crystal can be so doped or so heated isn't calculated.", "The remaining notes are on the crystal's structure and ground state.", "The gap of a halide in r²SCAN is typically 25 to 35% too narrow, by our tests."], "values": {"net_doping_per_cm3": [1e+18, 1e+19, 1e+20, 1e+21], "seebeck_coefficient_microvolt_per_K": {"300 K": [-403, -213, -68, null], "600 K": [-493, -298, -124, null], "900 K": [-546, -350, -166, null]}, "seebeck_coefficient_with_scattering_by_density_of_states_microvolt_per_K": {"300 K": [-359, -172, -45, null], "600 K": [-447, -253, -89, null], "900 K": [-499, -303, -125, null]}, "seebeck_coefficient_by_axis_microvolt_per_K": {"a": {"300 K": [-403, -213, -68, null], "600 K": [-493, -298, -123, null], "900 K": [-546, -350, -165, null]}, "c": {"300 K": [null, null, -68, null], "600 K": [null, null, -124, null], "900 K": [-547, -350, -166, null]}}, "conductivity_over_relaxation_time_1e18_per_ohm_m_s": {"300 K": [0.056, 0.56, 5.4, null], "600 K": [0.055, 0.55, 5.4, null], "900 K": [0.054, 0.54, 5.3, null]}, "conductivity_over_relaxation_time_by_axis_1e18_per_ohm_m_s": {"a": {"300 K": [0.055, 0.55, 5.3, null], "600 K": [0.054, 0.54, 5.2, null], "900 K": [0.053, 0.53, 5.2, null]}, "c": {"300 K": [null, null, 5.7, null], "600 K": [null, null, 5.7, null], "900 K": [0.057, 0.57, 5.6, null]}}, "fermi_level_above_the_conduction_band_bottom_eV": {"300 K": [-0.05, 0.01, 0.15, null], "600 K": [-0.17, -0.04, 0.14, null], "900 K": [-0.3, -0.12, 0.11, null]}, "conductivity_mass_in_electron_masses": {"300 K": [0.5, 0.5, 0.52, null], "600 K": [0.51, 0.51, 0.52, null], "900 K": [0.52, 0.52, 0.53, null]}, "seebeck_mass_in_electron_masses": {"300 K": [0.5, 0.5, 0.5, null], "600 K": [0.5, 0.5, 0.5, null], "900 K": [0.5, 0.5, 0.51, null]}, "highest_power_factor_over_relaxation_time_1e10_W_per_m_K2_s": {"300 K": 3.0, "600 K": 8.2, "900 K": 15}, "doping_at_that_power_factor_per_cm3": {"300 K": 3e+19, "600 K": 9e+19, "900 K": 2e+20}, "seebeck_coefficient_at_that_power_factor_microvolt_per_K": {"300 K": -130, "600 K": -131, "900 K": -132}, "gap_of_these_bands_eV": 5.17}, "structure": {"cell": {"a": 4.677, "c": 9.3}, "sites": [["Mg", "2a", 0, 0, 0], ["Zn", "4e", 0, 0, 0.3336], ["F", "4f", 0.2996, 0.2996, 0], ["F", "8j", 0.3046, 0.3046, 0.3365]], "relaxed_in": "r²SCAN", "starting_structure": "a calculated one from the Alexandria database"}, "ground_state": {"method": "r²SCAN", "program": "dft", "energy_above_hull_meV_per_atom": 2, "magnetic_order": "none"}, "notes_on_the_results": {"notes": ["The bands have a gap of 5.17 eV, against a gap of 5.18 eV without spin–orbit coupling.", "Within 0.3 eV of their bottom, the conduction bands have minima at Γ (one valley).", "The sums count the calculated bands' states within 1.2 eV of the band edges, with BoltzTraP2's limit on the Fermi function's argument (fd._FD_XMAX) set to 60. For the second set, our script finds the mean squared velocity at each energy in bins of 0.005 meV, on up to eight randomly shifted k-meshes.", "BoltzTraP2 interpolated the bands from 396 k-points that symmetry leaves distinct, and misses further points near the edges by about 2 meV. The crystal's lattice planes lie up to 9.3 Å apart, so each k-point near a band edge was put on a line of 12 across the zone, at right angles to those planes. As a check, the sums were repeated with lines of half as many, and with a Fourier series that is smoother from one line to the next, each time with other random shifts. That changes the given tables of Seebeck coefficients and conductivities by 5% or less, with a coefficient's size taken as at least 86 μV/K and at most 500. Any that it changes by over 5%, or doesn't give, is null, as is an axis's coefficient wherever its conductivity is. So is any mass or power factor that rests on one, or itself changes by over 10%, or whose best doping isn't settled.", "A Seebeck coefficient is also null where the Fermi level would lie over 0.5 eV beyond the gap, which wasn't calculated."]}, "run_times": {"this_property": ["r²SCAN+SOC single point with band energies, 3 runs (18 atoms, 75 k-points): from 13 s (bands at 30 k-points) to 32 s (bands at 138 k-points) on 16 vCPUs, summing to 74 s.", "r²SCAN+SOC single point with band energies (18 atoms, 75 k-points, bands at 232 k-points): 63 s on 16 vCPUs (Intel Xeon).", "BoltzTraP2, band interpolation and Boltzmann transport, 3 runs (18 atoms, 12 bands): from 20 s (396 irreducible k-points) to 23 s (266 irreducible k-points) on 4 vCPUs (AMD EPYC), summing to 65 s.", "BoltzTraP2, band interpolation and search for valleys (18 atoms, 12 bands, 170 irreducible k-points): 3 s on 4 vCPUs (Intel Xeon).", "Together these used 41 vCPU-minutes."]}}